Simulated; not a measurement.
{"formula": "Y2Pd5Au", "space_group": "I4/mmm", "property": "orbital make-up of the electronic states", "method": {"name": "r²SCAN, with Löwdin's projections of the states", "program": "our DFT code", "known_error": "In our tests on 61 crystals, our DFT code and VASP agreed within 0.05 eV on a centre and 1 point on a share nine times in ten, but another choice of orbitals often changes a share by 10 to 60% of itself, and typically moves a centre by 0.1 eV, or by 0.3 for an early metal's d and 0.7 for a metal's p."}, "notes": ["Our DFT code projects the states on free atoms' orbitals, made orthogonal by Löwdin's method, and our own script averages over energy, so counts and shares are approximate.", "A shell's centre is the mean energy of the middle 80% of its filled states, over all its element's atoms, and its marks are the means around their 10% and 90% points. Its count includes its share of the bonds, so a formally empty shell has one too.", "Energies are from the Fermi level, and states are counted down to −12 eV, or −17 for Y 4d. A shell may have gaps between its marks, so its centre is a mean and needn't be a level. Weight in a distant band can pull a mark far out, and the centre too.", "Densities of states are of both spins, and are converged to about 5%, except beside narrow peaks and in dips. Those at the Fermi level are averaged over about 0.1 eV, so beside a steep edge they take in its tail.", "The d shell of Y is wide enough to take in part of the neighbours' states, so its weight in the filled states and at the Fermi level can be too high.", "These states are calculated without spin–orbit coupling, which would split Au 5d.", "The remaining notes are on the crystal's structure and ground state.", "The crystal lies 7 meV per atom above another structure of this formula, one from Alexandria in space group Pbam."], "caution": "Some of these results are doubtful; see the notes after them.", "values": {"filled_shells": {"Y 4d": {"electrons_per_atom": 2.0, "centre_eV": -3.04, "lower_mark_eV": -5.3, "upper_mark_eV": -0.7}, "Pd 4d": {"electrons_per_atom": 9.3, "centre_eV": -2.81, "lower_mark_eV": -4.4, "upper_mark_eV": -1.3}, "Au 5d": {"electrons_per_atom": 9.6, "centre_eV": -4.95, "lower_mark_eV": -5.7, "upper_mark_eV": -2.7}}, "states_at_the_fermi_level_per_eV_per_atom": 0.18, "mean_states_per_eV_per_atom_in_ranges_from_the_fermi_level": {"−1.5 to 0 eV": 0.67, "−0.3 to 0 eV": 0.21, "0 to 0.3 eV": 0.14, "0 to 1.5 eV": 0.19}, "shares_at_the_fermi_level_percent": {"Y 4d": 34, "Pd 4d": 15, "Au 5d": 1, "the rest": 51}, "states_at_the_fermi_level_per_eV_per_atom_of_its_element": {"Y 4d": 0.24, "Pd 4d": 0.041, "Au 5d": 0.011}}, "structure": {"cell": {"a": 5.883, "c": 8.064}, "sites": [["Y", "4c", 0, 0.5, 0], ["Pd", "2a", 0, 0, 0], ["Pd", "8f", 0.25, 0.25, 0.25], ["Au", "2b", 0, 0, 0.5]], "relaxed_in": "r²SCAN", "starting_structure": "a calculated one from the Open Quantum Materials Database"}, "ground_state": {"method": "r²SCAN", "program": "our DFT code", "energy_above_hull_meV_per_atom": 7, "magnetic_order": "none"}, "notes_on_the_results": {"notes": ["Within 1.5 eV of the Fermi level the density of states, per eV and atom and averaged over about 0.1 eV, is highest (1.15) at the lower end of that range. Within 1.5 eV of the Fermi level it is lowest (0.056) at +0.95 eV.", "The rest of the states lies in shells that aren't named, such as most elements' outer s, or in no orbital, as between the atoms. At the Fermi level it is so large that the named shells are a poor description. Most metals' empty p shells aren't projected on, so their neighbours' counts and shares take in part of that weight."]}, "run_times": {"this_property": ["Our DFT code, r²SCAN single point with density of states (8 atoms, 9×9×9 k-mesh, 16×16×16 k-mesh for the density of states): 22 s on 16 vCPUs (AMD EPYC)."]}}